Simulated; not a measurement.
{"formula": "Sr2CoRhO6", "space_group": "C2/m", "property": "phonon spectrum", "method": {"name": "harmonic phonons by finite displacements in r²SCAN+U", "program": "The DFT code for the forces and phonopy 4.13 for the interpolation, with our own scripts for the force constants and sums", "known_error": "In our tests on crystals that r²SCAN makes magnetic metals, the highest optical frequency at Γ, without any longitudinal shift, was typically 4% from the measured one and at worst 19% (12 crystals), but it gave a stable ferromagnet (hcp Co) a large imaginary mode in two programs."}, "notes": ["The force constants are from frozen waves at 8 distinct wavevectors, on a superlattice that is at least 10 Å across. The softest waves were calculated again with more k-points.", "Its magnetic state has less symmetry than its space group, as has any distortion that comes with it, which can split modes, and where it makes two kinds of one named point, the softer is listed.", "The electrons are smeared by 0.15 eV, which weakens any anomaly that comes from the Fermi surface.", "The sums over the modes are given whether or not the crystal survives to each temperature, and leave out anharmonicity, thermal expansion, the electrons' part and the spins' part.", "The k-points can move a metal's low modes far: in our tests a denser mesh raised one by half in one metal, and made a large imaginary one real in another.", "An instability that the Fermi surface causes between the calculated wavevectors could be missed, as could a weak one to a uniform strain.", "The Debye temperature is that of a Debye spectrum with the same mean frequency, and can lie far from the usual one, which rests on the sound waves.", "Wavevectors q are in the reciprocal axes of the conventional cell. After ≡ comes the shortest equivalent one.", "The remaining notes are on the crystal's structure and ground state.", "r²SCAN+U can choose the wrong magnetic order, or give one to a crystal that really has none."], "caution": "Some of these results are doubtful; see the notes after them.", "values": {"has_imaginary_modes": false, "highest_frequency_cm-1": 711, "optical_frequencies_at_gamma_cm-1": [52, 70, 140, 140, 146, 146, 146, 161, 163, 211, 230, 268, 276, 295, 301, 356, 357, 370, 381, 386, 387, 504, 569, 571, 575, 586, 708], "frequencies_at_zone_boundary_cm-1": {"q = (0, 0, 1/2)": [41, 91, 106, 119, 122, 128, 138, 139, 147, 176, 216, 223, 237, 271, 275, 289, 295, 310, 317, 324, 374, 389, 405, 416, 470, 560, 567, 581, 586, 664], "q = (1, 0, 1/2)": [54, 93, 107, 107, 110, 138, 143, 148, 149, 154, 233, 243, 253, 255, 277, 282, 296, 298, 299, 317, 345, 366, 366, 416, 435, 526, 548, 567, 579, 667], "q = (1/2, 1/2, 1/2)": [87, 88, 106, 108, 116, 117, 169, 173, 174, 187, 198, 214, 217, 241, 246, 261, 308, 321, 331, 341, 361, 368, 384, 421, 527, 541, 549, 618, 631, 699], "q = (1/2, 1/2, 0)": [88, 96, 102, 102, 118, 120, 166, 169, 174, 191, 208, 213, 215, 229, 253, 270, 303, 317, 336, 355, 366, 375, 380, 428, 522, 542, 542, 621, 626, 697], "q = (1, 0, 0) ≡ (0, 1, 0)": [96, 98, 103, 104, 104, 109, 137, 144, 173, 181, 217, 223, 229, 259, 264, 295, 302, 305, 314, 329, 371, 387, 403, 412, 462, 565, 576, 581, 583, 668]}, "dispersion_cm-1": {"(ζ, 0, 0)": {"ζ = 0": [0, 0, 0, 52, 70, 140, 140, 146, 146, 146, 161, 163, 211, 230, 268, 276, 295, 301, 356, 357, 370, 381, 386, 387, 504, 569, 571, 575, 587, 708], "ζ = 1/2*": [93, 94, 102, 116, 123, 123, 149, 167, 172, 183, 190, 214, 228, 231, 262, 283, 305, 316, 334, 349, 355, 369, 412, 412, 498, 535, 589, 607, 624, 696], "ζ = 1": [96, 98, 103, 104, 104, 109, 137, 144, 173, 181, 217, 223, 229, 259, 264, 295, 302, 305, 314, 329, 371, 387, 403, 412, 462, 565, 576, 581, 583, 668]}, "(0, ζ, 0)": {"ζ = 0": [0, 0, 0, 52, 70, 140, 140, 146, 146, 146, 161, 163, 211, 230, 268, 276, 295, 301, 356, 357, 370, 381, 386, 387, 504, 569, 571, 575, 587, 708], "ζ = 1/2*": [61, 65, 93, 123, 124, 125, 137, 138, 141, 163, 177, 194, 203, 234, 268, 279, 296, 307, 340, 349, 378, 379, 392, 401, 506, 533, 570, 585, 592, 692], "ζ = 1": [96, 98, 103, 104, 104, 109, 137, 144, 173, 181, 217, 223, 229, 259, 264, 295, 302, 305, 314, 329, 371, 387, 403, 412, 462, 565, 576, 581, 583, 668]}, "(0, 0, ζ)": {"ζ = 0": [0, 0, 0, 52, 70, 140, 140, 146, 146, 146, 161, 163, 211, 230, 268, 276, 295, 301, 356, 357, 370, 381, 386, 387, 504, 569, 571, 575, 587, 708], "ζ = 1/4*": [40, 67, 83, 103, 122, 130, 133, 140, 159, 161, 166, 202, 218, 228, 273, 285, 296, 301, 340, 344, 374, 383, 394, 401, 521, 542, 567, 569, 587, 692], "ζ = 1/2": [41, 91, 106, 119, 122, 128, 138, 139, 147, 176, 216, 223, 237, 271, 275, 289, 295, 310, 317, 324, 374, 389, 405, 416, 470, 560, 567, 581, 586, 664]}}, "density_of_states": {"bin_width_cm-1": 40, "percent_of_modes": [0, 2, 13, 10, 10, 9, 6, 8, 8, 7, 5, 1, 2, 4, 6, 4, 1, 2]}, "mean_frequency_cm-1": 300, "mean_frequency_by_element_cm-1": {"Sr": 125, "Co": 219, "Rh": 267, "O": 377}, "debye_temperature_of_the_mean_frequency_K": 575, "widest_gap_cm-1": 33, "branch_groups": [{"branches": 29, "range_cm-1": [0, 631], "kinetic_energy_percent": {"O": 59, "Sr": 21, "Co": 10, "Rh": 10}}, {"branches": 1, "range_cm-1": [664, 711], "kinetic_energy_percent": {"O": 96}}], "zero_point_energy_meV_per_atom": 55.7, "vibrational_free_energy_meV_per_atom": {"50 K": 56, "100 K": 54, "200 K": 43, "298 K": 23, "600 K": -75, "1000 K": -261}, "vibrational_entropy_J_per_K_mol_atoms": {"50 K": 1.5, "100 K": 5.9, "200 K": 15.2, "298 K": 22.7, "600 K": 38.3, "1000 K": 50.7}, "isochoric_heat_capacity_J_per_K_mol_atoms": {"50 K": 3.6, "100 K": 9.6, "200 K": 17.1, "298 K": 20.5, "600 K": 23.6, "1000 K": 24.4}, "isochoric_specific_heat_at_298_K_J_per_g_K": 0.473, "mean_on_site_force_constant_N_per_m": {"Sr": 91, "Co": 184, "Rh": 563, "O": 159}, "rms_displacement_along_one_axis_at_298_K_Å": null, "rms_displacement_along_one_axis_at_0_K_Å": {"Sr": 0.041, "Co": 0.039, "Rh": 0.029, "O": 0.06}, "rms_displacement_by_axis_at_298_K_Å": null}, "structure": {"cell": {"a": 7.637, "b": 7.976, "c": 5.455, "beta": 134.11}, "sites": [["Sr", "4g", 0, 0.249, 0], ["Co", "2c", 0, 0, 0.5], ["Rh", "2d", 0, 0.5, 0.5], ["O", "4h", 0, 0.256, 0.5], ["O", "4i", 0.2112, 0, 0.4324], ["O", "4i", 0.2894, 0, 0.0105]], "relaxed_in": "r²SCAN+U (U = 2.3 eV on Co)", "starting_structure": "a calculated one from the Alexandria database"}, "ground_state": {"method": "r²SCAN+U", "program": "dft", "energy_above_hull_meV_per_atom": 0, "magnetic_order": "ferromagnetic", "kind_of_order_is_decided_in_this_method": false}, "notes_on_the_results": {"notes": ["The zone's boundary is listed only where a wave doubles the cell. The softest mode there has 72% of its kinetic energy on O and 28% on Sr. O moves furthest.", "In the interpolation, a few waves near zero frequency give 16% of the atoms' mass-weighted mean square displacement when warm. So the displacements at 298 K are unsettled and may be far off, and those at 0 K and the sums at 50 to 200 K are less sure than the rest.", "It's calculated as a metal, without LO–TO splitting, so if the real crystal has a gap, the top of each band of modes may be too low.", "The forces are those of its calculated ferromagnetic order at 0 K.", "The dispersion's lines are in the reciprocal axes of the conventional cell, and run from Γ up to the wave that doubles the primitive cell. A point with * is interpolated, which is least sure for the lowest branches, and can make a real mode imaginary. The moments make some equivalent directions unlike. Each line is only one of those, and its indices don't say which. Here the interpolation may well make the lowest modes too soft.", "The remaining notes are on the crystal's structure and ground state.", "The crystal's relaxation began in space group P-1 with 10 atoms in the primitive cell, and ended within 0.03 Å of the higher symmetry of space group C2/m.", "The crystal comes out as a metal with its U, which suits insulators: a U favours moments, and an order of charges or orbitals that would open a gap can be missed.", "The ground state leaves out spin–orbit coupling, which is strong on Rh, and can change or remove the moments, and with them the order and any gap."]}, "run_times": {"this_property": ["r²SCAN+U single point, 188 runs (spin-polarised): from 18 s (10 atoms, 8×8×8 k-mesh) to 4.3 min (20 atoms, 840 k-points) on 16 vCPUs, summing to 4.8 h.", "phonopy, phonon spectrum and thermal properties from given force constants (10 atoms): 2 s on 4 vCPUs (AMD EPYC).", "phonopy, phonon density of states from given force constants (10 atoms): 2 s on 4 vCPUs (AMD EPYC).", "phonopy, phonon dispersion from given force constants (10 atoms): 2 s on 4 vCPUs (AMD EPYC).", "Together these used 77 vCPU-hours."]}}